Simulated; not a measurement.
{"material": "amorphous SiO₂/largely crystalline HfO₂ with an oxide layer of 75% Tb and 25% Ca", "family": "dipole layers between amorphous silica and largely crystalline hafnia", "design": {"dopant": "Tb", "codopant": "Ca", "share": 25}, "added_cations_1e14_per_cm2": {"Ca": 1.81, "Tb": 5.44}, "method": "Learned potentials made this structure. NEP89 quenched the two films, and PET-MAD relaxed them, and then, with every mass set to 25 u, melted the middle of the stack at 5000 K, held it at 3200 K for 4.5 ps, cooled it to 1400 K in 9 ps and then to 100 K, and relaxed it. r²SCAN in our DFT code at 500 eV (PAW, Γ point, dipole correction) then relaxed it for up to 12 steps, towards 0.12 eV/Å. Atoms tagged 0 stayed where the potentials put them, and those tagged 2 moved as one body. The undoped stacks' and crystalline oxides' values were calculated beforehand in our DFT code, with the same PAW files. A threshold shift is the vacuum step of a blank, which is the same stack with a layer of HfO₂, less this stack's. The learned potential is poor for open 4f shells, so it melted Y in place of Tb, and only the DFT relaxation tells the two apart. There Tb is trivalent, with its 4f electrons held in the core, so their levels are left out of the gap.", "check_against_measurements": "This method missed its check: for six elements, differences between mean shifts were 0.32 V off, where 0.25 was allowed and predicting no change gives 0.44. That supports a large change's direction, and not its size. The other quantities are unchecked. No measured shift was compared for Ca. No measured shift was compared for Tb.", "limits": "There is no silicon channel, gate metal or fixed charge, and the layer was put at the interface by hand. The potentials have no explicit long-range electrostatics. PET-MAD's energies favour large dipoles more than r²SCAN's do, so it probably exaggerates differences between layers. The slab's free faces can set its gap. The melt's height is fixed by an assumed volume for each oxide, which the added thickness mostly repeats.", "note": "This is one small glass. Its step scatters from glass to glass by 0.6 to 1.2 V, depending on the layer, so only the mean of many is a prediction. A state's shares are as our DFT code divides it among the atoms, and another division would give other shares.", "caution": "Some of these results are doubtful; see the notes after them.", "zero_of_the_shifts": "The blank only adds HfO₂ to HfO₂, which should shift nothing, yet its vacuum step lies 0.26 ± 0.05 V from that of the stack with no layer, for an unknown cause. So the zero of these shifts is unsure by about that much, and those from the blank were mostly more negative than the measured ones.", "threshold_shift_of_all_cells_V": {"mean": -0.544, "standard_error": 0.074, "cells": 127, "mean_from_the_stack_with_no_layer": -0.282}, "r2SCAN": {"vacuum_step_hafnia_less_silica_eV": -1.005, "slab_gap_eV": 4.5, "highest_filled_state_shares": {"Si": 0.0, "O": 0.94, "Hf": 0.04, "Tb": 0.01, "Ca": 0.0}, "lowest_empty_state_shares": {"Si": 0.0, "O": 0.4, "Hf": 0.59, "Tb": 0.0, "Ca": 0.0}, "threshold_shift_V": -0.523, "largest_force_left_eV_per_angstrom": 0.051, "dopants": {"Ca": {"effective_coordination_number": 4.86, "oxygen_bond_angstrom": 2.323, "share_of_its_oxygens_on_Si": 0.36, "share_of_its_oxygens_on_Hf": 0.64}, "Tb": {"effective_coordination_number": 5.58, "oxygen_bond_angstrom": 2.29, "share_of_its_oxygens_on_Si": 0.52, "share_of_its_oxygens_on_Hf": 0.52}}, "Si_O_Si_bridges": 42, "oxygens_on_one_Si": 12, "O_O_bonds": 0}, "structure_from_the_learned_potentials": {"cell_angstrom": [10.5, 10.5, 29.0], "elements": "Si O O O O O O O O O Si O Si O O Si Si Si O O O O Si O O O O O Si O O Si O O O Si Si O O O O O O O O Si O Si O O Si Si Si O Si Si Si Si O O Si O O Si O O O Si O O Si O O O Hf Hf Hf O O Hf Hf O O O O Hf O O O Hf O O Hf O O O Hf O O Hf Hf Hf O Hf O O O O Hf O Hf O O O Hf Hf O O O O Hf O Hf O Hf O O O O Hf O O O O O O O Hf O O O O Hf Hf O O O Tb O Ca Ca Tb O O O O Tb O O Tb Tb Tb O", "tags": "1011111110001011000010010010010011111100010010001011111110001100110001112112111111112222111212121212212112212222211121222121221212221121112112221111111111111111111", "positions_angstrom": [[7.773, 4.573, 13.189], [1.604, 3.578, 8.568], [9.0, 1.688, 9.522], [0.946, 2.247, 10.657], [7.629, 5.548, 11.878], [7.937, 9.781, 9.839], [7.082, 0.388, 12.118], [4.724, 5.86, 10.965], [5.257, 10.119, 10.558], [5.848, 6.997, 8.931], [1.526, 3.075, 7.035], [8.261, 9.441, 5.303], [7.916, 1.595, 12.778], [1.726, 1.472, 6.969], [9.446, 7.288, 12.326], [1.819, 6.781, 10.472], [8.939, 3.014, 5.95], [4.393, 4.19, 6.977], [9.164, 0.213, 7.427], [5.529, 4.785, 5.918], [3.378, 1.588, 9.498], [5.599, 0.946, 6.132], [9.341, 0.075, 5.809], [8.831, 5.915, 20.139], [7.541, 5.536, 7.488], [2.897, 3.779, 6.371], [5.358, 9.899, 15.931], [0.413, 10.182, 5.547], [8.28, 0.438, 8.747], [2.531, 6.955, 12.0], [4.138, 5.215, 8.209], [7.196, 8.347, 5.936], [0.978, 5.463, 10.744], [7.047, 8.247, 11.63], [0.175, 10.39, 10.079], [10.147, 1.337, 10.601], [1.289, 9.396, 9.434], [3.717, 4.887, 13.209], [1.435, 9.415, 7.787], [3.192, 10.084, 5.899], [8.231, 4.339, 5.246], [9.442, 1.554, 12.068], [5.116, 2.912, 7.672], [6.744, 0.899, 8.462], [8.323, 6.856, 9.752], [7.1, 5.345, 5.928], [7.702, 2.66, 6.973], [7.386, 6.855, 8.432], [2.729, 9.724, 10.098], [7.171, 6.848, 5.248], [2.288, 2.762, 9.923], [4.486, 6.254, 9.396], [1.373, 10.29, 15.301], [7.211, 3.074, 12.698], [4.011, 0.065, 9.597], [8.141, 7.008, 11.376], [6.782, 9.742, 11.007], [1.708, 10.411, 6.531], [7.702, 8.119, 7.465], [9.097, 1.572, 5.158], [3.038, 3.377, 12.881], [6.91, 5.292, 14.366], [4.488, 10.1, 8.128], [6.295, 1.896, 7.27], [0.818, 7.967, 9.998], [2.776, 9.454, 15.287], [5.653, 8.899, 5.953], [4.717, 10.113, 6.519], [10.487, 3.394, 6.46], [3.081, 3.382, 11.225], [4.015, 6.311, 12.378], [3.062, 7.018, 9.438], [4.673, 5.959, 23.842], [3.809, 4.21, 18.029], [4.969, 5.952, 18.247], [6.112, 9.462, 22.315], [10.362, 2.649, 18.253], [0.862, 6.887, 14.668], [3.713, 0.832, 17.754], [0.008, 9.393, 18.29], [2.53, 7.737, 19.691], [6.392, 0.9, 18.166], [6.328, 4.274, 18.148], [9.217, 7.77, 18.516], [2.232, 5.961, 23.791], [0.862, 2.461, 22.31], [9.924, 9.461, 23.842], [4.997, 0.712, 22.024], [6.304, 5.954, 20.118], [3.996, 0.907, 15.675], [0.948, 0.767, 18.32], [10.246, 7.711, 22.027], [2.46, 0.79, 19.65], [4.998, 7.71, 22.028], [3.552, 9.553, 19.832], [10.248, 4.212, 22.026], [10.283, 5.971, 18.722], [2.232, 2.461, 23.783], [4.586, 6.208, 16.157], [8.778, 4.209, 23.419], [6.115, 2.461, 22.32], [7.705, 4.218, 19.653], [9.924, 5.96, 23.842], [7.559, 7.551, 19.689], [8.816, 10.393, 18.43], [4.997, 4.21, 22.028], [2.273, 0.708, 21.828], [1.15, 2.533, 20.161], [0.863, 5.962, 22.316], [2.232, 9.464, 23.788], [3.525, 4.208, 23.416], [7.482, 2.464, 23.798], [7.525, 4.206, 21.835], [5.205, 2.362, 16.246], [5.09, 2.573, 18.311], [2.515, 4.192, 19.673], [7.525, 0.716, 21.835], [3.665, 2.426, 19.82], [7.524, 7.71, 21.834], [4.672, 9.46, 23.839], [3.526, 0.709, 23.413], [8.872, 2.417, 19.645], [6.112, 5.96, 22.318], [9.112, 4.423, 18.141], [3.526, 7.709, 23.417], [7.482, 9.464, 23.788], [6.628, 9.419, 20.109], [2.275, 4.212, 21.829], [0.991, 9.315, 20.1], [8.777, 7.71, 23.418], [9.926, 2.459, 23.839], [10.246, 0.71, 22.024], [1.214, 7.476, 18.038], [1.106, 4.318, 18.195], [4.673, 2.458, 23.842], [6.356, 2.524, 20.151], [7.971, 8.632, 15.168], [7.609, 0.818, 19.727], [7.482, 5.962, 23.79], [8.29, 1.325, 14.305], [1.114, 5.982, 20.221], [2.275, 7.71, 21.833], [0.862, 9.461, 22.314], [8.778, 0.71, 23.418], [3.621, 5.986, 19.839], [0.399, 9.398, 16.29], [9.333, 4.283, 13.604], [9.82, 8.447, 14.21], [3.871, 2.347, 13.822], [5.068, 4.199, 15.033], [7.672, 0.293, 16.185], [6.135, 7.497, 15.041], [3.737, 7.735, 18.006], [1.498, 3.527, 13.399], [4.796, 7.263, 13.375], [1.892, 1.298, 15.575], [10.398, 2.232, 14.421], [0.423, 10.404, 13.993], [6.392, 7.538, 18.023], [2.5, 7.388, 16.076], [5.115, 9.492, 18.215], [0.535, 5.522, 12.884], [9.788, 2.133, 16.475]]}, "structure_after_r2SCAN": {"cell_angstrom": [10.5, 10.5, 29.0], "elements": "Si O O O O O O O O O Si O Si O O Si Si Si O O O O Si O O O O O Si O O Si O O O Si Si O O O O O O O O Si O Si O O Si Si Si O Si Si Si Si O O Si O O Si O O O Si O O Si O O O Hf Hf Hf O O Hf Hf O O O O Hf O O O Hf O O Hf O O O Hf O O Hf Hf Hf O Hf O O O O Hf O Hf O O O Hf Hf O O O O Hf O Hf O Hf O O O O Hf O O O O O O O Hf O O O O Hf Hf O O O Tb O Ca Ca Tb O O O O Tb O O Tb Tb Tb O", "tags": "1011111110001011000010010010010011111100010010001011111110001100110001112112111111112222111212121212212112212222211121222121221212221121112112221111111111111111111", "positions_angstrom": [[7.748, 4.58, 12.995], [1.604, 3.578, 8.568], [9.01, 1.724, 9.443], [0.97, 2.229, 10.635], [7.572, 5.544, 11.691], [7.934, 9.78, 9.83], [7.001, 0.425, 12.016], [4.692, 5.936, 10.946], [5.207, 10.051, 10.536], [5.848, 6.997, 8.931], [1.526, 3.075, 7.035], [8.261, 9.441, 5.303], [7.832, 1.656, 12.621], [1.726, 1.472, 6.969], [9.443, 7.233, 12.18], [1.794, 6.785, 10.338], [8.939, 3.014, 5.95], [4.393, 4.19, 6.977], [9.164, 0.213, 7.427], [5.529, 4.785, 5.918], [3.367, 1.573, 9.468], [5.599, 0.946, 6.132], [9.341, 0.075, 5.809], [8.856, 5.853, 19.665], [7.541, 5.536, 7.488], [2.897, 3.779, 6.371], [5.375, 9.781, 15.586], [0.413, 10.182, 5.547], [8.28, 0.438, 8.747], [2.454, 6.958, 11.884], [4.138, 5.215, 8.209], [7.196, 8.347, 5.936], [0.989, 5.442, 10.542], [7.02, 8.241, 11.599], [0.131, 10.396, 10.042], [10.144, 1.365, 10.527], [1.258, 9.408, 9.418], [3.672, 4.916, 13.13], [1.435, 9.415, 7.787], [3.192, 10.084, 5.899], [8.231, 4.339, 5.246], [9.369, 1.608, 11.943], [5.116, 2.912, 7.672], [6.744, 0.899, 8.462], [8.37, 6.906, 9.689], [7.1, 5.345, 5.928], [7.702, 2.66, 6.973], [7.386, 6.855, 8.432], [2.685, 9.734, 10.103], [7.171, 6.848, 5.248], [2.294, 2.762, 9.875], [4.47, 6.283, 9.368], [1.433, 10.307, 14.901], [7.099, 3.117, 12.51], [3.977, 0.047, 9.585], [8.113, 7.015, 11.289], [6.743, 9.73, 10.958], [1.708, 10.411, 6.531], [7.702, 8.119, 7.465], [9.097, 1.572, 5.158], [3.04, 3.408, 12.735], [6.947, 5.33, 14.183], [4.488, 10.1, 8.128], [6.295, 1.896, 7.27], [0.777, 7.971, 9.931], [2.824, 9.47, 14.837], [5.653, 8.899, 5.953], [4.717, 10.113, 6.519], [10.487, 3.394, 6.46], [3.11, 3.466, 11.092], [3.932, 6.36, 12.332], [3.059, 7.07, 9.346], [4.684, 5.887, 23.395], [3.841, 4.117, 17.627], [4.985, 5.862, 17.875], [6.123, 9.39, 21.869], [10.394, 2.576, 17.892], [0.88, 6.851, 14.414], [3.741, 0.766, 17.381], [0.048, 9.311, 17.857], [2.527, 7.655, 19.255], [6.42, 0.825, 17.791], [6.357, 4.194, 17.712], [9.242, 7.694, 18.048], [2.242, 5.889, 23.344], [0.872, 2.39, 21.863], [9.935, 9.389, 23.395], [5.008, 0.64, 21.577], [6.328, 5.907, 19.666], [4.04, 0.841, 15.306], [0.975, 0.682, 17.928], [10.257, 7.64, 21.581], [2.491, 0.712, 19.229], [5.009, 7.638, 21.582], [3.548, 9.473, 19.438], [10.258, 4.14, 21.579], [10.314, 5.908, 18.242], [2.242, 2.39, 23.337], [4.635, 6.083, 15.851], [8.788, 4.138, 22.972], [6.126, 2.389, 21.874], [7.738, 4.153, 19.206], [9.935, 5.889, 23.395], [7.597, 7.485, 19.223], [8.85, 10.287, 18.082], [5.008, 4.138, 21.581], [2.284, 0.637, 21.382], [1.16, 2.471, 19.726], [0.873, 5.89, 21.869], [2.242, 9.393, 23.342], [3.536, 4.137, 22.97], [7.493, 2.392, 23.351], [7.536, 4.135, 21.388], [5.303, 2.233, 15.895], [5.12, 2.49, 17.943], [2.527, 4.118, 19.241], [7.536, 0.644, 21.388], [3.678, 2.354, 19.438], [7.535, 7.639, 21.387], [4.683, 9.388, 23.393], [3.536, 0.637, 22.967], [8.886, 2.359, 19.246], [6.122, 5.888, 21.871], [9.14, 4.34, 17.702], [3.537, 7.638, 22.971], [7.493, 9.392, 23.342], [6.643, 9.332, 19.675], [2.286, 4.141, 21.383], [0.993, 9.221, 19.672], [8.787, 7.638, 22.971], [9.936, 2.388, 23.392], [10.257, 0.638, 21.577], [1.254, 7.423, 17.581], [1.141, 4.237, 17.746], [4.684, 2.386, 23.396], [6.373, 2.468, 19.725], [8.057, 8.665, 14.952], [7.647, 0.747, 19.32], [7.493, 5.89, 23.344], [8.219, 1.411, 14.13], [1.113, 5.912, 19.765], [2.285, 7.639, 21.387], [0.873, 9.389, 21.867], [8.788, 0.639, 22.972], [3.623, 5.903, 19.437], [0.476, 9.403, 15.881], [9.297, 4.239, 13.365], [9.884, 8.469, 13.967], [3.904, 2.33, 13.569], [5.162, 4.13, 14.812], [7.696, 0.272, 15.906], [6.225, 7.504, 14.922], [3.777, 7.661, 17.613], [1.501, 3.526, 13.227], [4.586, 7.334, 13.399], [1.942, 1.297, 15.242], [10.386, 2.203, 14.145], [0.456, 10.443, 13.613], [6.44, 7.459, 17.529], [2.687, 7.35, 15.582], [5.133, 9.423, 17.856], [0.506, 5.492, 12.691], [9.772, 1.964, 16.179]]}, "notes_on_the_results": {"known_limit": "Where our DFT code holds a lanthanide's 4f shell in the core, it uses pslibrary's PAW files with an added f projector. That projector was set by agreement with VASP, so a repeat in VASP isn't wholly independent. "}, "run_times": ["melt and quench of 2 cells with the learned potential PET-MAD, 64 runs (163 atoms): 2,043 to 5,479 s each on 4 vCPUs (AMD EPYC, Intel Xeon).", "r²SCAN relaxation in our DFT code, 127 runs (163 atoms): 131 to 1,026 s each on 16 vCPUs (AMD EPYC, Intel Xeon).", "HSE06 single point in our DFT code, 4 runs (163 atoms): 568 to 912 s each on 16 vCPUs (AMD EPYC, Intel Xeon)."]}